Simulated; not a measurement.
{"formula": "NiPd", "space_group": "Cmcm", "property": "band gap", "method": {"name": "HSE06, without phonons or spin–orbit coupling", "program": "dft", "known_error": "In our tests HSE06 closed several narrow gaps, of up to 0.3 eV, and an optical one of 0.75 eV. A zero can also be false where the real crystal has a lower symmetry."}, "notes": ["The remaining notes are on the crystal's structure and ground state.", "r²SCAN can give a metal moments that are too large, or that the real one lacks, and can choose the wrong order."], "caution": "The crystal's structure or ground state is in some doubt; see the notes after the results.", "structure": {"cell": {"a": 2.653, "b": 9.698, "c": 4.025}, "sites": [["Ni", "4c", 0, 0.0641, 0.25], ["Pd", "4c", 0, 0.3292, 0.25]], "relaxed_in": "r²SCAN", "starting_structure": "a calculated one from the Alexandria database"}, "values": {"band_gap_eV": 0.0}, "ground_state": {"method": "r²SCAN", "program": "dft", "energy_above_hull_meV_per_atom": 87, "band_gap_eV": 0.0, "magnetic_order": "ferromagnetic"}, "notes_on_the_results": {"notes": ["Neither spin has a gap at the Fermi level in HSE06.", "The remaining notes are on the crystal's structure and ground state.", "Another structure of this formula, one from the Materials Project in space group R-3m, lies 38 meV per atom below the crystal."]}, "run_times": {"this_property": ["HSE06 single point with band energies (4 atoms, 420 k-points, bands at 13 k-points, spin-polarised): 50 s on 16 vCPUs (AMD EPYC).", "HSE06 single point (4 atoms, 420 k-points, spin-polarised): 17 min on 16 vCPUs (Intel Xeon).", "Together these used 4.8 vCPU-hours."]}}